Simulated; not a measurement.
{"formula": "AgAlTe2", "space_group": "I-42d", "property": "phonon-limited carrier mobility", "of": {"carriers": "electrons"}, "method": {"name": "Iterated Boltzmann equation with all phonons and electron–phonon matrix elements in PBEsol at the structure given, dipoles and quadrupoles included, on bands that our own script fitted to HSE06's, with spin–orbit coupling in the bands but not in the permittivities", "program": "ABINIT 10.8.3, and our DFT code for HSE06's bands", "known_error": "It leaves out defects, dopants and two-phonon scattering, and in our tests on ten mobilities it gave 0.7 to 3.2 times the measured value, and typically 1.7 times."}, "notes": ["The conductivity mass is the harmonic mean over three axes.", "Values without an axis are means over directions.", "The acoustic phonons' share is that of the resistivity's mean over directions, on the coarser mesh of wavevectors.", "The remaining notes are on the crystal's structure and ground state.", "r²SCAN+rVV10 puts Cu's and Ag's filled d levels too high, so such a compound's gap is typically 0.6 to 1.1 eV too narrow, and can close.", "With spin–orbit coupling a gap in r²SCAN+rVV10 is usually too narrow, so it needn't be nearer the real one than the gap without."], "caution": "Some of these results are doubtful; see the notes after them.", "values": {"drift_mobility_300K_cm2_per_V_s": 1400, "drift_mobility_by_axis_300K_cm2_per_V_s": {"a": 1300, "c": 1400}, "weighted_mobility_300K_cm2_per_V_s": 74, "diffusion_coefficient_300K_cm2_per_s": 36, "momentum_relaxation_time_300K_fs": 120, "acoustic_branches_share_of_resistance_to_nearest_5_percent": 5, "conductivity_mass_300K_in_electron_masses": 0.15, "conductivity_mass_by_axis_300K_in_electron_masses": {"a": 0.16, "c": 0.15}, "density_of_states_mass_of_all_valleys_300K_in_electron_masses": 0.14, "effective_density_of_states_300K_1e19_per_cm3": 0.14, "modelled_seebeck_coefficient_at_1e18_per_cm3_300K_microvolt_per_K": -220, "modelled_highest_power_factor_300K_microwatt_per_cm_K2": 11, "electronic_permittivity": 7.6, "static_permittivity": 9.4, "highest_phonon_energy_meV": 41}, "structure": {"cell": {"a": 6.346, "c": 12.017}, "sites": [["Ag", "4a", 0, 0, 0], ["Al", "4b", 0, 0, 0.5], ["Te", "8d", 0.2708, 0.25, 0.125]], "relaxed_in": "r²SCAN+rVV10", "starting_structure": "a measured one from the Crystallography Open Database"}, "ground_state": {"method": "r²SCAN+rVV10", "program": "our DFT code", "energy_above_hull_meV_per_atom": 0, "magnetic_order": "none"}, "notes_on_the_results": {"notes": ["The electrons lie in one valley at Γ. The band's next minimum is 0.46 eV further from the gap, in two valleys at the zone-boundary point k = (0.5, 0.5, 0) in the cell's reciprocal vectors.", "The permittivities are PBEsol's, with its gap widened by 0.98 eV, as much as HSE06 widens it between PBEsol's edges. 1/ε∞ − 1/ε₀, together with the polar phonons' energy, sets how strongly those of long wavelength scatter. At shorter wavelengths the scattering keeps more of PBEsol's own screening.", "The Seebeck coefficient and the power factor are from a model with these carriers alone, in which the conductivity is a power of the energy, fitted to the Boltzmann equation's solution. The power factor is the highest within the doping that the model covers, at about 2 × 10¹⁸ per cm³. The model leaves out scattering by dopants, screening by their carriers, and phonon drag. In our tests on 19 samples of seven crystals, within the doping that it covers, it gave 0.3 to 1.4 times the measured Seebeck coefficients, and typically 0.8 times. It gave 1.2 to 6 times four measured power factors.", "With PBEsol's own bands (conductivity mass 0.11 mₑ) and electronic permittivity (9.3), the mobility would be about 2.1 times as high. With a third as many wavevectors for the carriers, the mobility is 15% higher, so a finer mesh would probably lower it further. That is for the mean. The coarser mesh gives 1,500 in the basal plane and 1,700 along c.", "PBEsol's direct gap at the edge is only 0.94 eV, so it mixes the valence and conduction states too much, which tends to make the mobility too high."]}, "run_times": {"this_property": ["ABINIT, PBEsol search for band valleys with its ground state (8 atoms, bands with spin–orbit coupling): 60 min on 32 vCPUs (Intel Xeon).", "ABINIT, PBEsol DFPT electron–phonon coupling with its ground state and iterative Boltzmann mobilities (8 atoms, 3×3×3 q-mesh, k-meshes up to 68×68×68 near the band edge, bands with spin–orbit coupling): 2.1 h on 60 vCPUs (AMD EPYC)."]}}